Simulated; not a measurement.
{"material": "amorphous Ba₀.₆Al₀.₄O₁.₂ on GaN", "family": "amorphous insulators on GaN and silicon carbide", "design": {"channel": "GaN", "host": "Ba", "guest": "Al", "share": 0.4, "nitrogen": 0}, "what": "one periodic stack of amorphous Ba₀.₆Al₀.₄O₁.₂ and GaN(0001), with two interfaces", "formula": "Al20Ba30Ga120H18N120O69", "method": "Quenched from the melt with the learned potential PET-MAD, and partly relaxed in r²SCAN with the channel's inner planes held. The barriers use this stack's line-up, HSE06 edges for the channel, and dielectric-dependent PBE0 edges for the vibrating glass. The channel is two mirrored halves, whose backs are capped with hydrogen and face each other across a gap.", "check_against_measurements": {"summary": "Barriers for holes were compared with 18 photoemission values from three groups, mostly of simple oxides on GaN. A change of insulator within one group's values was 0.63 eV off, against 1.03 eV for predicting no change, but among the metal oxides alone it was hardly better than predicting no change. Barriers for electrons failed the same check (1.6 eV off, no better than no change), and oxynitrides, the interface's own dipole and the other properties are unchecked.", "properties": {"barrier for holes": {"bar": "missed, with an error in a change of 0.63 eV, where 0.5 was allowed and predicting no change gives 1.03", "least_change_taken_as_resolved": "0.65 eV"}}, "failed": {"barrier for electrons": "an error in a change of 1.63 eV, against a bar of 0.50 and 1.60 for predicting no change"}}, "caveats": ["The hybrid's gaps of these glasses can miss those of real films by about 2 eV either way. Silica's is 9.9 eV against a measured 8.9 (Afanas'ev and Stesmans, 2000), and MgO's barriers on GaN are 2.3 eV for holes and 0.1 for electrons, against a measured 1.2 and 2.8 (Supardan and colleagues, 2019)."], "caution": "Some of these results are doubtful; see the notes after them.", "quench_ps": 13.8, "barriers_ev": {"electrons": 2.064, "holes": 0.143}, "r2scan_gap_at_one_k_point_ev": 1.267, "largest_force_left_ev_angstrom": 0.41, "structure_from_learned_potential": {"lattice_angstrom": [[9.567, 5.524, 0.0], [-9.567, 5.524, 0.0], [0.0, 0.0, 52.297]], "sites_fractional": [["Ga", 0.0018, 0.4999, 0.5361], ["Ga", 0.1687, 0.8361, 0.5297], ["Ga", 0.0004, 0.0036, 0.5373], ["Ga", 0.1688, 0.3371, 0.535], ["Ga", 0.3386, 0.6698, 0.5355], ["Ga", 0.3357, 0.1732, 0.5367], ["Ga", 0.5057, 0.5042, 0.5365], ["Ga", 0.6658, 0.8365, 0.5369], ["Ga", 0.4988, 0.9998, 0.5366], ["Ga", 0.6717, 0.337, 0.537], ["Ga", 0.8396, 0.6653, 0.5385], ["Ga", 0.8324, 0.1672, 0.5382], ["N", 0.169, 0.668, 0.5242], ["N", 0.3343, 0.0054, 0.5242], ["N", 0.1665, 0.1686, 0.5241], ["N", 0.3373, 0.5037, 0.5235], ["N", 0.4999, 0.8351, 0.5233], ["N", 0.505, 0.3363, 0.5242], ["N", 0.6746, 0.6713, 0.5256], ["N", 0.8333, 0.0016, 0.5247], ["N", 0.6664, 0.1662, 0.525], ["N", 0.8388, 0.5028, 0.5237], ["N", 0.0008, 0.8361, 0.5249], ["N", 0.9995, 0.3333, 0.5244], ["Ga", 0.1668, 0.6649, 0.486], ["Ga", 0.3357, 0.0029, 0.4861], ["Ga", 0.1665, 0.1666, 0.4868], ["Ga", 0.3343, 0.5003, 0.4865], ["Ga", 0.5005, 0.8337, 0.4865], ["Ga", 0.5012, 0.3341, 0.487], ["Ga", 0.6678, 0.6674, 0.4876], ["Ga", 0.833, 0.0004, 0.4873], ["Ga", 0.6673, 0.167, 0.4874], ["Ga", 0.8336, 0.5003, 0.4868], ["Ga", 0.9975, 0.8334, 0.4865], ["Ga", 0.9992, 0.3324, 0.4869], ["N", 0.0, 0.5, 0.4746], ["N", 0.1667, 0.8333, 0.4746], ["N", 0.0, 0.0, 0.4746], ["N", 0.1667, 0.3333, 0.4746], ["N", 0.3333, 0.6667, 0.4746], ["N", 0.3333, 0.1667, 0.4746], ["N", 0.5, 0.5, 0.4746], ["N", 0.6667, 0.8333, 0.4746], ["N", 0.5, 0.0, 0.4746], ["N", 0.6667, 0.3333, 0.4746], ["N", 0.8333, 0.6667, 0.4746], ["N", 0.8333, 0.1667, 0.4746], ["Ga", 0.0, 0.5, 0.4372], ["Ga", 0.1667, 0.8333, 0.4372], ["Ga", 0.0, 0.0, 0.4372], ["Ga", 0.1667, 0.3333, 0.4372], ["Ga", 0.3333, 0.6667, 0.4372], ["Ga", 0.3333, 0.1667, 0.4372], ["Ga", 0.5, 0.5, 0.4372], ["Ga", 0.6667, 0.8333, 0.4372], ["Ga", 0.5, 0.0, 0.4372], ["Ga", 0.6667, 0.3333, 0.4372], ["Ga", 0.8333, 0.6667, 0.4372], ["Ga", 0.8333, 0.1667, 0.4372], ["N", 0.1667, 0.6667, 0.4249], ["N", 0.3333, 1.0, 0.4249], ["N", 0.1667, 0.1667, 0.4249], ["N", 0.3333, 0.5, 0.4249], ["N", 0.5, 0.8333, 0.4249], ["N", 0.5, 0.3333, 0.4249], ["N", 0.6667, 0.6667, 0.4249], ["N", 0.8333, 1.0, 0.4249], ["N", 0.6667, 0.1667, 0.4249], ["N", 0.8333, 0.5, 0.4249], ["N", 0.0, 0.8333, 0.4249], ["N", 1.0, 0.3333, 0.4249], ["Ga", 0.1667, 0.6667, 0.3875], ["Ga", 0.3333, 1.0, 0.3875], ["Ga", 0.1667, 0.1667, 0.3875], ["Ga", 0.3333, 0.5, 0.3875], ["Ga", 0.5, 0.8333, 0.3875], ["Ga", 0.5, 0.3333, 0.3875], ["Ga", 0.6667, 0.6667, 0.3875], ["Ga", 0.8333, 1.0, 0.3875], ["Ga", 0.6667, 0.1667, 0.3875], ["Ga", 0.8333, 0.5, 0.3875], ["Ga", 0.0, 0.8333, 0.3875], ["Ga", 1.0, 0.3333, 0.3875], ["N", 0.0, 0.5, 0.3753], ["N", 0.1667, 0.8333, 0.3753], ["N", 0.0, 0.0, 0.3753], ["N", 0.1667, 0.3333, 0.3753], ["N", 0.3333, 0.6667, 0.3753], ["N", 0.3333, 0.1667, 0.3753], ["N", 0.5, 0.5, 0.3753], ["N", 0.6667, 0.8333, 0.3753], ["N", 0.5, 0.0, 0.3753], ["N", 0.6667, 0.3333, 0.3753], ["N", 0.8333, 0.6667, 0.3753], ["N", 0.8333, 0.1667, 0.3753], ["Ga", 0.0, 0.5, 0.3379], ["Ga", 0.1667, 0.8333, 0.3379], ["Ga", 0.0, 0.0, 0.3379], ["Ga", 0.1667, 0.3333, 0.3379], ["Ga", 0.3333, 0.6667, 0.3379], ["Ga", 0.3333, 0.1667, 0.3379], ["Ga", 0.5, 0.5, 0.3379], ["Ga", 0.6667, 0.8333, 0.3379], ["Ga", 0.5, 0.0, 0.3379], ["Ga", 0.6667, 0.3333, 0.3379], ["Ga", 0.8333, 0.6667, 0.3379], ["Ga", 0.8333, 0.1667, 0.3379], ["N", 0.1667, 0.6667, 0.3256], ["N", 0.3333, 1.0, 0.3256], ["N", 0.1667, 0.1667, 0.3256], ["N", 0.3333, 0.5, 0.3256], ["N", 0.5, 0.8333, 0.3256], ["N", 0.5, 0.3333, 0.3256], ["N", 0.6667, 0.6667, 0.3256], ["N", 0.8333, 1.0, 0.3256], ["N", 0.6667, 0.1667, 0.3256], ["N", 0.8333, 0.5, 0.3256], ["N", 0.0, 0.8333, 0.3256], ["N", 1.0, 0.3333, 0.3256], ["H", 0.3333, 1.0, 0.3061], ["H", 0.1667, 0.1667, 0.3061], ["H", 0.3333, 0.5, 0.3061], ["H", 0.5, 0.8333, 0.3061], ["H", 0.6667, 0.6667, 0.3061], ["H", 0.6667, 0.1667, 0.3061], ["H", 0.8333, 0.5, 0.3061], ["H", 0.0, 0.8333, 0.3061], ["H", 1.0, 0.3333, 0.3061], ["Ga", 0.0, 0.5037, 0.9992], ["Ga", 0.168, 0.8321, 0.9985], ["Ga", 0.0007, 0.9979, 0.0095], ["Ga", 0.156, 0.3242, 0.9954], ["Ga", 0.3362, 0.6663, 0.9985], ["Ga", 0.3389, 0.1655, 0.0005], ["Ga", 0.4951, 0.4921, 0.9976], ["Ga", 0.6638, 0.8291, 0.9992], ["Ga", 0.5019, 0.9977, 0.9969], ["Ga", 0.6667, 0.3357, 0.0], ["Ga", 0.8278, 0.6641, 0.0017], ["Ga", 0.834, 0.1668, 0.0086], ["N", 0.1687, 0.6665, 0.0116], ["N", 0.3354, 0.9961, 0.0113], ["N", 0.1686, 0.1666, 0.0121], ["N", 0.3255, 0.491, 0.0097], ["N", 0.5012, 0.8338, 0.0122], ["N", 0.5001, 0.3323, 0.0131], ["N", 0.6596, 0.6624, 0.0121], ["N", 0.8318, 0.9971, 0.0131], ["N", 0.6649, 0.1647, 0.0122], ["N", 0.8333, 0.4992, 0.0129], ["N", 0.0002, 0.8307, 0.0136], ["N", 0.0002, 0.3366, 0.0123], ["Ga", 0.1679, 0.667, 0.049], ["Ga", 0.3338, 0.9989, 0.0489], ["Ga", 0.1708, 0.1708, 0.0502], ["Ga", 0.333, 0.4993, 0.048], ["Ga", 0.4994, 0.8335, 0.0491], ["Ga", 0.5005, 0.3344, 0.0497], ["Ga", 0.6645, 0.6652, 0.0493], ["Ga", 0.8305, 0.9973, 0.0517], ["Ga", 0.6627, 0.1661, 0.0502], ["Ga", 0.8334, 0.4991, 0.0498], ["Ga", 0.0007, 0.8299, 0.051], ["Ga", 0.0037, 0.3374, 0.0501], ["N", 0.0, 0.5, 0.0619], ["N", 0.1667, 0.8333, 0.0619], ["N", 0.0, 0.0, 0.0619], ["N", 0.1667, 0.3333, 0.0619], ["N", 0.3333, 0.6667, 0.0619], ["N", 0.3333, 0.1667, 0.0619], ["N", 0.5, 0.5, 0.0619], ["N", 0.6667, 0.8333, 0.0619], ["N", 0.5, 0.0, 0.0619], ["N", 0.6667, 0.3333, 0.0619], ["N", 0.8333, 0.6667, 0.0619], ["N", 0.8333, 0.1667, 0.0619], ["Ga", 0.0, 0.5, 0.0993], ["Ga", 0.1667, 0.8333, 0.0993], ["Ga", 0.0, 0.0, 0.0993], ["Ga", 0.1667, 0.3333, 0.0993], ["Ga", 0.3333, 0.6667, 0.0993], ["Ga", 0.3333, 0.1667, 0.0993], ["Ga", 0.5, 0.5, 0.0993], ["Ga", 0.6667, 0.8333, 0.0993], ["Ga", 0.5, 0.0, 0.0993], ["Ga", 0.6667, 0.3333, 0.0993], ["Ga", 0.8333, 0.6667, 0.0993], ["Ga", 0.8333, 0.1667, 0.0993], ["N", 0.1667, 0.6667, 0.1116], ["N", 0.3333, 1.0, 0.1116], ["N", 0.1667, 0.1667, 0.1116], ["N", 0.3333, 0.5, 0.1116], ["N", 0.5, 0.8333, 0.1116], ["N", 0.5, 0.3333, 0.1116], ["N", 0.6667, 0.6667, 0.1116], ["N", 0.8333, 1.0, 0.1116], ["N", 0.6667, 0.1667, 0.1116], ["N", 0.8333, 0.5, 0.1116], ["N", 0.0, 0.8333, 0.1116], ["N", 1.0, 0.3333, 0.1116], ["Ga", 0.1667, 0.6667, 0.149], ["Ga", 0.3333, 1.0, 0.149], ["Ga", 0.1667, 0.1667, 0.149], ["Ga", 0.3333, 0.5, 0.149], ["Ga", 0.5, 0.8333, 0.149], ["Ga", 0.5, 0.3333, 0.149], ["Ga", 0.6667, 0.6667, 0.149], ["Ga", 0.8333, 1.0, 0.149], ["Ga", 0.6667, 0.1667, 0.149], ["Ga", 0.8333, 0.5, 0.149], ["Ga", 0.0, 0.8333, 0.149], ["Ga", 1.0, 0.3333, 0.149], ["N", 0.0, 0.5, 0.1612], ["N", 0.1667, 0.8333, 0.1612], ["N", 0.0, 0.0, 0.1612], ["N", 0.1667, 0.3333, 0.1612], ["N", 0.3333, 0.6667, 0.1612], ["N", 0.3333, 0.1667, 0.1612], ["N", 0.5, 0.5, 0.1612], ["N", 0.6667, 0.8333, 0.1612], ["N", 0.5, 0.0, 0.1612], ["N", 0.6667, 0.3333, 0.1612], ["N", 0.8333, 0.6667, 0.1612], ["N", 0.8333, 0.1667, 0.1612], ["Ga", 0.0, 0.5, 0.1986], ["Ga", 0.1667, 0.8333, 0.1986], ["Ga", 0.0, 0.0, 0.1986], ["Ga", 0.1667, 0.3333, 0.1986], ["Ga", 0.3333, 0.6667, 0.1986], ["Ga", 0.3333, 0.1667, 0.1986], ["Ga", 0.5, 0.5, 0.1986], ["Ga", 0.6667, 0.8333, 0.1986], ["Ga", 0.5, 0.0, 0.1986], ["Ga", 0.6667, 0.3333, 0.1986], ["Ga", 0.8333, 0.6667, 0.1986], ["Ga", 0.8333, 0.1667, 0.1986], ["N", 0.1667, 0.6667, 0.2109], ["N", 0.3333, 1.0, 0.2109], ["N", 0.1667, 0.1667, 0.2109], ["N", 0.3333, 0.5, 0.2109], ["N", 0.5, 0.8333, 0.2109], ["N", 0.5, 0.3333, 0.2109], ["N", 0.6667, 0.6667, 0.2109], ["N", 0.8333, 1.0, 0.2109], ["N", 0.6667, 0.1667, 0.2109], ["N", 0.8333, 0.5, 0.2109], ["N", 0.0, 0.8333, 0.2109], ["N", 1.0, 0.3333, 0.2109], ["H", 0.3333, 1.0, 0.2304], ["H", 0.1667, 0.1667, 0.2304], ["H", 0.3333, 0.5, 0.2304], ["H", 0.5, 0.8333, 0.2304], ["H", 0.6667, 0.6667, 0.2304], ["H", 0.6667, 0.1667, 0.2304], ["H", 0.8333, 0.5, 0.2304], ["H", 0.0, 0.8333, 0.2304], ["H", 1.0, 0.3333, 0.2304], ["O", 0.3856, 0.5385, 0.8353], ["Ba", 0.6869, 0.6878, 0.6005], ["Ba", 0.6973, 0.5692, 0.7272], ["Ba", 0.9842, 0.2782, 0.7353], ["Ba", 0.6084, 0.3889, 0.6552], ["O", 0.4673, 0.9699, 0.5709], ["O", 0.9747, 0.5218, 0.7346], ["O", 0.1036, 0.9644, 0.9035], ["Ba", 0.5726, 0.7449, 0.8715], ["O", 0.7026, 0.0923, 0.6519], ["O", 0.1918, 0.3688, 0.5707], ["Al", 0.6018, 0.6677, 0.6622], ["O", 0.2087, 0.7602, 0.9003], ["O", 0.8028, 0.9581, 0.8558], ["Ba", 0.6157, 0.119, 0.6984], ["Al", 0.0624, 0.7912, 0.9008], ["Al", 0.1199, 0.6677, 0.7491], ["O", 0.9323, 0.6924, 0.6998], ["O", 0.843, 0.1654, 0.5735], ["Ba", 0.2134, 0.5491, 0.9254], ["O", 0.7973, 0.7654, 0.7597], ["O", 0.6739, 0.8461, 0.9645], ["O", 0.888, 0.2966, 0.9032], ["O", 0.5192, 0.8142, 0.9181], ["O", 0.097, 0.2955, 0.8418], ["Al", 0.5521, 0.9217, 0.6489], ["O", 0.8415, 0.4683, 0.6184], ["O", 0.1319, 0.822, 0.9641], ["O", 0.2819, 0.7298, 0.7333], ["O", 0.5185, 0.8714, 0.6166], ["O", 0.1694, 0.5879, 0.8513], ["Ba", 0.8834, 0.9891, 0.6651], ["O", 0.7696, 0.7212, 0.6494], ["Al", 0.9294, 0.5308, 0.702], ["O", 0.8038, 0.2263, 0.7927], ["O", 0.5945, 0.8192, 0.6694], ["O", 0.7592, 0.3918, 0.6952], ["O", 0.1577, 0.9515, 0.6595], ["Ba", 0.6102, 0.5865, 0.7963], ["Ba", 0.311, 0.6524, 0.6876], ["Al", 0.5003, 0.308, 0.9517], ["O", 0.7219, 0.1028, 0.7384], ["Ba", 0.1942, 0.0624, 0.6125], ["Al", 0.9487, 0.817, 0.7784], ["Al", 0.3087, 0.4573, 0.6332], ["O", 0.3134, 0.3278, 0.6145], ["Ba", 0.4342, 0.0157, 0.9057], ["O", 0.4052, 0.9106, 0.6656], ["O", 0.6437, 0.5747, 0.8838], ["Ba", 0.3359, 0.7381, 0.811], ["O", 0.8436, 0.678, 0.9675], ["O", 0.631, 0.8346, 0.5712], ["Ba", 0.8236, 0.2434, 0.9468], ["Ba", 0.9894, 0.898, 0.8396], ["O", 0.3305, 0.1963, 0.5711], ["O", 0.2227, 0.4022, 0.6625], ["O", 0.8665, 0.6494, 0.573], ["Al", 0.3418, 0.3518, 0.5821], ["O", 0.3066, 0.8853, 0.8524], ["O", 0.5, 0.4623, 0.9632], ["O", 0.0124, 0.7182, 0.8693], ["Ba", 0.7309, 0.9476, 0.7701], ["Al", 0.4812, 0.8315, 0.5844], ["Ba", 0.7491, 0.142, 0.8374], ["Al", 0.5207, 0.8381, 0.9511], ["Ba", 0.9732, 0.3425, 0.6449], ["O", 0.0087, 0.9906, 0.7895], ["O", 0.2535, 0.4316, 0.8856], ["O", 0.4322, 0.1455, 0.6385], ["O", 0.3286, 0.6729, 0.572], ["O", 0.0228, 0.5064, 0.5726], ["O", 0.9949, 0.5179, 0.9638], ["Ba", 0.8984, 0.4845, 0.7903], ["Ba", 0.5735, 0.1622, 0.7715], ["O", 0.3465, 0.1686, 0.9656], ["O", 0.0318, 0.1165, 0.7068], ["O", 0.3083, 0.1353, 0.8323], ["O", 0.55, 0.5445, 0.6869], ["O", 0.2848, 0.4676, 0.7359], ["Ba", 0.1105, 0.9365, 0.7143], ["Al", 0.8604, 0.4955, 0.5853], ["O", 0.5294, 0.9947, 0.9622], ["O", 0.9682, 0.1064, 0.6205], ["O", 0.9405, 0.6643, 0.9216], ["O", 0.4722, 0.7025, 0.7727], ["Al", 0.226, 0.4632, 0.8532], ["O", 0.1984, 0.5089, 0.6168], ["Ba", 0.6184, 0.1585, 0.6045], ["O", 0.4923, 0.4979, 0.5714], ["Al", 0.4118, 0.0576, 0.8391], ["O", 0.4992, 0.0211, 0.8141], ["O", 0.884, 0.7062, 0.8061], ["O", 0.1697, 0.5855, 0.7738], ["Al", 0.1814, 0.5162, 0.5843], ["O", 0.7133, 0.3548, 0.5708], ["Al", 0.3216, 0.6167, 0.7534], ["Ba", 0.2977, 0.3129, 0.6989], ["Ba", 0.8022, 0.4644, 0.8847], ["O", 0.047, 0.5354, 0.6792], ["Ba", 0.0068, 0.1728, 0.8838], ["Al", 0.3413, 0.0314, 0.664], ["O", 0.6452, 0.414, 0.7737], ["O", 0.3695, 0.6901, 0.9642], ["O", 0.654, 0.3215, 0.9655], ["O", 0.3804, 0.1232, 0.6938], ["Al", 0.18, 0.7314, 0.8664], ["Ba", 0.1075, 0.0423, 0.9475], ["Al", 0.9813, 0.6651, 0.954], ["Ba", 0.4268, 0.3353, 0.875], ["Al", 0.9321, 0.0978, 0.5889], ["O", 0.0825, 0.2644, 0.9637], ["Ba", 0.1978, 0.2339, 0.8044], ["Ba", 0.6718, 0.6523, 0.9326], ["O", 0.5006, 0.2828, 0.919], ["Ba", 0.9901, 0.6974, 0.6504], ["O", 0.54, 0.1611, 0.8629], ["O", 0.4871, 0.5791, 0.6366], ["O", 0.0721, 0.7853, 0.7614], ["O", 0.9934, 0.0046, 0.5723]]}, "structure_after_r2scan": {"lattice_angstrom": [[9.567, 5.524, 0.0], [-9.567, 5.524, 0.0], [0.0, 0.0, 52.297]], "sites_fractional": [["Ga", 0.0017, 0.5018, 0.5363], ["Ga", 0.1691, 0.8371, 0.5303], ["Ga", 0.999, 0.0044, 0.5373], ["Ga", 0.1678, 0.3388, 0.5353], ["Ga", 0.3401, 0.6707, 0.536], ["Ga", 0.334, 0.1739, 0.5373], ["Ga", 0.5043, 0.5036, 0.5372], ["Ga", 0.6709, 0.8407, 0.538], ["Ga", 0.5011, 0.003, 0.5365], ["Ga", 0.6721, 0.3383, 0.537], ["Ga", 0.8396, 0.6673, 0.539], ["Ga", 0.8322, 0.1695, 0.5383], ["N", 0.1708, 0.6695, 0.5243], ["N", 0.3346, 0.0065, 0.5243], ["N", 0.1655, 0.17, 0.5242], ["N", 0.3379, 0.5049, 0.5235], ["N", 0.5034, 0.8361, 0.5241], ["N", 0.5042, 0.3368, 0.5244], ["N", 0.6735, 0.6727, 0.5263], ["N", 0.8332, 0.0037, 0.5241], ["N", 0.6669, 0.1688, 0.5245], ["N", 0.8393, 0.5051, 0.5237], ["N", 0.0013, 0.8366, 0.5247], ["N", 0.9994, 0.3356, 0.5244], ["Ga", 0.167, 0.6651, 0.4863], ["Ga", 0.3357, 0.0032, 0.4864], ["Ga", 0.1663, 0.1669, 0.4871], ["Ga", 0.3345, 0.5005, 0.4867], ["Ga", 0.5013, 0.8338, 0.487], ["Ga", 0.5011, 0.3342, 0.4874], ["Ga", 0.6677, 0.6678, 0.4881], ["Ga", 0.8327, 0.0007, 0.4873], ["Ga", 0.6676, 0.1675, 0.4874], ["Ga", 0.8337, 0.5006, 0.487], ["Ga", 0.9976, 0.8335, 0.4868], ["Ga", 0.9991, 0.3326, 0.4871], ["N", 0.0, 0.5, 0.4746], ["N", 0.1667, 0.8333, 0.4746], ["N", 0.0, 0.0, 0.4746], ["N", 0.1667, 0.3333, 0.4746], ["N", 0.3333, 0.6667, 0.4746], ["N", 0.3333, 0.1667, 0.4746], ["N", 0.5, 0.5, 0.4746], ["N", 0.6667, 0.8333, 0.4746], ["N", 0.5, 0.0, 0.4746], ["N", 0.6667, 0.3333, 0.4746], ["N", 0.8333, 0.6667, 0.4746], ["N", 0.8333, 0.1667, 0.4746], ["Ga", 0.0, 0.5, 0.4372], ["Ga", 0.1667, 0.8333, 0.4372], ["Ga", 0.0, 0.0, 0.4372], ["Ga", 0.1667, 0.3333, 0.4372], ["Ga", 0.3333, 0.6667, 0.4372], ["Ga", 0.3333, 0.1667, 0.4372], ["Ga", 0.5, 0.5, 0.4372], ["Ga", 0.6667, 0.8333, 0.4372], ["Ga", 0.5, 0.0, 0.4372], ["Ga", 0.6667, 0.3333, 0.4372], ["Ga", 0.8333, 0.6667, 0.4372], ["Ga", 0.8333, 0.1667, 0.4372], ["N", 0.1667, 0.6667, 0.4249], ["N", 0.3333, 1.0, 0.4249], ["N", 0.1667, 0.1667, 0.4249], ["N", 0.3333, 0.5, 0.4249], ["N", 0.5, 0.8333, 0.4249], ["N", 0.5, 0.3333, 0.4249], ["N", 0.6667, 0.6667, 0.4249], ["N", 0.8333, 1.0, 0.4249], ["N", 0.6667, 0.1667, 0.4249], ["N", 0.8333, 0.5, 0.4249], ["N", 0.0, 0.8333, 0.4249], ["N", 1.0, 0.3333, 0.4249], ["Ga", 0.1667, 0.6667, 0.3875], ["Ga", 0.3333, 1.0, 0.3875], ["Ga", 0.1667, 0.1667, 0.3875], ["Ga", 0.3333, 0.5, 0.3875], ["Ga", 0.5, 0.8333, 0.3875], ["Ga", 0.5, 0.3333, 0.3875], ["Ga", 0.6667, 0.6667, 0.3875], ["Ga", 0.8333, 1.0, 0.3875], ["Ga", 0.6667, 0.1667, 0.3875], ["Ga", 0.8333, 0.5, 0.3875], ["Ga", 0.0, 0.8333, 0.3875], ["Ga", 1.0, 0.3333, 0.3875], ["N", 0.0, 0.5, 0.3753], ["N", 0.1667, 0.8333, 0.3753], ["N", 0.0, 0.0, 0.3753], ["N", 0.1667, 0.3333, 0.3753], ["N", 0.3333, 0.6667, 0.3753], ["N", 0.3333, 0.1667, 0.3753], ["N", 0.5, 0.5, 0.3753], ["N", 0.6667, 0.8333, 0.3753], ["N", 0.5, 0.0, 0.3753], ["N", 0.6667, 0.3333, 0.3753], ["N", 0.8333, 0.6667, 0.3753], ["N", 0.8333, 0.1667, 0.3753], ["Ga", 0.0, 0.5, 0.3379], ["Ga", 0.1667, 0.8333, 0.3379], ["Ga", 0.0, 0.0, 0.3379], ["Ga", 0.1667, 0.3333, 0.3379], ["Ga", 0.3333, 0.6667, 0.3379], ["Ga", 0.3333, 0.1667, 0.3379], ["Ga", 0.5, 0.5, 0.3379], ["Ga", 0.6667, 0.8333, 0.3379], ["Ga", 0.5, 0.0, 0.3379], ["Ga", 0.6667, 0.3333, 0.3379], ["Ga", 0.8333, 0.6667, 0.3379], ["Ga", 0.8333, 0.1667, 0.3379], ["N", 0.1667, 0.6667, 0.3256], ["N", 0.3333, 1.0, 0.3256], ["N", 0.1667, 0.1667, 0.3256], ["N", 0.3333, 0.5, 0.3256], ["N", 0.5, 0.8333, 0.3256], ["N", 0.5, 0.3333, 0.3256], ["N", 0.6667, 0.6667, 0.3256], ["N", 0.8333, 1.0, 0.3256], ["N", 0.6667, 0.1667, 0.3256], ["N", 0.8333, 0.5, 0.3256], ["N", 0.0, 0.8333, 0.3256], ["N", 1.0, 0.3333, 0.3256], ["H", 0.3333, 1.0, 0.3061], ["H", 0.1667, 0.1667, 0.3061], ["H", 0.3333, 0.5, 0.3061], ["H", 0.5, 0.8333, 0.3061], ["H", 0.6667, 0.6667, 0.3061], ["H", 0.6667, 0.1667, 0.3061], ["H", 0.8333, 0.5, 0.3061], ["H", 0.0, 0.8333, 0.3061], ["H", 1.0, 0.3333, 0.3061], ["Ga", 0.0014, 0.5049, 0.9993], ["Ga", 0.1693, 0.8329, 0.9984], ["Ga", 0.0017, 0.0012, 0.008], ["Ga", 0.1516, 0.3183, 0.9969], ["Ga", 0.335, 0.6659, 0.998], ["Ga", 0.3408, 0.1668, 1.0], ["Ga", 0.4961, 0.4928, 0.9974], ["Ga", 0.6636, 0.8282, 0.9991], ["Ga", 0.505, 0.9986, 0.9969], ["Ga", 0.6681, 0.3358, 0.9999], ["Ga", 0.8289, 0.6651, 0.0006], ["Ga", 0.8401, 0.1682, 0.0063], ["N", 0.1697, 0.6679, 0.0116], ["N", 0.3377, 0.9974, 0.011], ["N", 0.1721, 0.166, 0.0128], ["N", 0.3251, 0.4904, 0.0094], ["N", 0.5011, 0.8327, 0.0121], ["N", 0.5017, 0.3331, 0.013], ["N", 0.661, 0.6623, 0.0119], ["N", 0.8313, 0.9963, 0.0131], ["N", 0.6693, 0.1657, 0.0118], ["N", 0.8343, 0.5009, 0.0126], ["N", 0.0007, 0.8328, 0.0129], ["N", 0.0015, 0.3397, 0.0131], ["Ga", 0.168, 0.6671, 0.0489], ["Ga", 0.3341, 0.9992, 0.0486], ["Ga", 0.1706, 0.1699, 0.0503], ["Ga", 0.3327, 0.4991, 0.0478], ["Ga", 0.4993, 0.8333, 0.0489], ["Ga", 0.5005, 0.3344, 0.0495], ["Ga", 0.6649, 0.6652, 0.0491], ["Ga", 0.8306, 0.9976, 0.0512], ["Ga", 0.6641, 0.1662, 0.0496], ["Ga", 0.8335, 0.4996, 0.0495], ["Ga", 0.0005, 0.8306, 0.0503], ["Ga", 0.0027, 0.337, 0.0502], ["N", 0.0, 0.5, 0.0619], ["N", 0.1667, 0.8333, 0.0619], ["N", 0.0, 0.0, 0.0619], ["N", 0.1667, 0.3333, 0.0619], ["N", 0.3333, 0.6667, 0.0619], ["N", 0.3333, 0.1667, 0.0619], ["N", 0.5, 0.5, 0.0619], ["N", 0.6667, 0.8333, 0.0619], ["N", 0.5, 0.0, 0.0619], ["N", 0.6667, 0.3333, 0.0619], ["N", 0.8333, 0.6667, 0.0619], ["N", 0.8333, 0.1667, 0.0619], ["Ga", 0.0, 0.5, 0.0993], ["Ga", 0.1667, 0.8333, 0.0993], ["Ga", 0.0, 0.0, 0.0993], ["Ga", 0.1667, 0.3333, 0.0993], ["Ga", 0.3333, 0.6667, 0.0993], ["Ga", 0.3333, 0.1667, 0.0993], ["Ga", 0.5, 0.5, 0.0993], ["Ga", 0.6667, 0.8333, 0.0993], ["Ga", 0.5, 0.0, 0.0993], ["Ga", 0.6667, 0.3333, 0.0993], ["Ga", 0.8333, 0.6667, 0.0993], ["Ga", 0.8333, 0.1667, 0.0993], ["N", 0.1667, 0.6667, 0.1116], ["N", 0.3333, 1.0, 0.1116], ["N", 0.1667, 0.1667, 0.1116], ["N", 0.3333, 0.5, 0.1116], ["N", 0.5, 0.8333, 0.1116], ["N", 0.5, 0.3333, 0.1116], ["N", 0.6667, 0.6667, 0.1116], ["N", 0.8333, 1.0, 0.1116], ["N", 0.6667, 0.1667, 0.1116], ["N", 0.8333, 0.5, 0.1116], ["N", 0.0, 0.8333, 0.1116], ["N", 1.0, 0.3333, 0.1116], ["Ga", 0.1667, 0.6667, 0.149], ["Ga", 0.3333, 1.0, 0.149], ["Ga", 0.1667, 0.1667, 0.149], ["Ga", 0.3333, 0.5, 0.149], ["Ga", 0.5, 0.8333, 0.149], ["Ga", 0.5, 0.3333, 0.149], ["Ga", 0.6667, 0.6667, 0.149], ["Ga", 0.8333, 1.0, 0.149], ["Ga", 0.6667, 0.1667, 0.149], ["Ga", 0.8333, 0.5, 0.149], ["Ga", 0.0, 0.8333, 0.149], ["Ga", 1.0, 0.3333, 0.149], ["N", 0.0, 0.5, 0.1612], ["N", 0.1667, 0.8333, 0.1612], ["N", 0.0, 0.0, 0.1612], ["N", 0.1667, 0.3333, 0.1612], ["N", 0.3333, 0.6667, 0.1612], ["N", 0.3333, 0.1667, 0.1612], ["N", 0.5, 0.5, 0.1612], ["N", 0.6667, 0.8333, 0.1612], ["N", 0.5, 0.0, 0.1612], ["N", 0.6667, 0.3333, 0.1612], ["N", 0.8333, 0.6667, 0.1612], ["N", 0.8333, 0.1667, 0.1612], ["Ga", 0.0, 0.5, 0.1986], ["Ga", 0.1667, 0.8333, 0.1986], ["Ga", 0.0, 0.0, 0.1986], ["Ga", 0.1667, 0.3333, 0.1986], ["Ga", 0.3333, 0.6667, 0.1986], ["Ga", 0.3333, 0.1667, 0.1986], ["Ga", 0.5, 0.5, 0.1986], ["Ga", 0.6667, 0.8333, 0.1986], ["Ga", 0.5, 0.0, 0.1986], ["Ga", 0.6667, 0.3333, 0.1986], ["Ga", 0.8333, 0.6667, 0.1986], ["Ga", 0.8333, 0.1667, 0.1986], ["N", 0.1667, 0.6667, 0.2109], ["N", 0.3333, 1.0, 0.2109], ["N", 0.1667, 0.1667, 0.2109], ["N", 0.3333, 0.5, 0.2109], ["N", 0.5, 0.8333, 0.2109], ["N", 0.5, 0.3333, 0.2109], ["N", 0.6667, 0.6667, 0.2109], ["N", 0.8333, 1.0, 0.2109], ["N", 0.6667, 0.1667, 0.2109], ["N", 0.8333, 0.5, 0.2109], ["N", 0.0, 0.8333, 0.2109], ["N", 1.0, 0.3333, 0.2109], ["H", 0.3333, 1.0, 0.2304], ["H", 0.1667, 0.1667, 0.2304], ["H", 0.3333, 0.5, 0.2304], ["H", 0.5, 0.8333, 0.2304], ["H", 0.6667, 0.6667, 0.2304], ["H", 0.6667, 0.1667, 0.2304], ["H", 0.8333, 0.5, 0.2304], ["H", 0.0, 0.8333, 0.2304], ["H", 1.0, 0.3333, 0.2304], ["O", 0.3819, 0.5321, 0.8388], ["Ba", 0.6778, 0.6701, 0.6044], ["Ba", 0.6744, 0.5635, 0.7292], ["Ba", 0.9483, 0.2593, 0.7408], ["Ba", 0.5694, 0.368, 0.6618], ["O", 0.4739, 0.9746, 0.5705], ["O", 0.972, 0.5168, 0.7362], ["O", 0.0317, 0.9487, 0.9031], ["Ba", 0.5742, 0.7487, 0.8695], ["O", 0.6762, 0.093, 0.6533], ["O", 0.1956, 0.3813, 0.5701], ["Al", 0.5747, 0.6595, 0.6643], ["O", 0.2242, 0.8294, 0.8977], ["O", 0.793, 0.9627, 0.8522], ["Ba", 0.5901, 0.104, 0.7001], ["Al", 0.0471, 0.8005, 0.8993], ["Al", 0.1219, 0.6589, 0.7505], ["O", 0.907, 0.6749, 0.7012], ["O", 0.8305, 0.1591, 0.5729], ["Ba", 0.2338, 0.606, 0.9191], ["O", 0.8347, 0.8007, 0.7515], ["O", 0.6698, 0.8379, 0.9643], ["O", 0.8223, 0.2505, 0.9022], ["O", 0.5125, 0.8097, 0.9181], ["O", 0.0792, 0.321, 0.8424], ["Al", 0.529, 0.9211, 0.6497], ["O", 0.8343, 0.4706, 0.6184], ["O", 0.134, 0.8208, 0.964], ["O", 0.2764, 0.6904, 0.7345], ["O", 0.5067, 0.8757, 0.6172], ["O", 0.2141, 0.6317, 0.8584], ["Ba", 0.8525, 0.9799, 0.6661], ["O", 0.7429, 0.7078, 0.6528], ["Al", 0.9068, 0.5155, 0.7045], ["O", 0.8088, 0.2333, 0.7891], ["O", 0.5666, 0.8132, 0.6697], ["O", 0.7319, 0.378, 0.7012], ["O", 0.131, 0.9497, 0.6606], ["Ba", 0.5829, 0.559, 0.8016], ["Ba", 0.2847, 0.6456, 0.6863], ["Al", 0.5031, 0.3135, 0.9514], ["O", 0.6829, 0.0719, 0.7403], ["Ba", 0.1568, 0.0593, 0.6133], ["Al", 0.9529, 0.8247, 0.7765], ["Al", 0.2901, 0.4513, 0.6341], ["O", 0.2937, 0.3247, 0.6145], ["Ba", 0.4908, 0.0569, 0.9048], ["O", 0.3781, 0.9065, 0.6658], ["O", 0.6412, 0.5766, 0.8825], ["Ba", 0.3365, 0.75, 0.8114], ["O", 0.8454, 0.6764, 0.9663], ["O", 0.659, 0.8606, 0.5742], ["Ba", 0.822, 0.2432, 0.9473], ["Ba", 0.9863, 0.9012, 0.8366], ["O", 0.3198, 0.1943, 0.5714], ["O", 0.1982, 0.3895, 0.6625], ["O", 0.8615, 0.6492, 0.5733], ["Al", 0.3335, 0.3508, 0.5826], ["O", 0.2666, 0.9048, 0.8438], ["O", 0.5041, 0.4675, 0.963], ["O", 0.0048, 0.7173, 0.8686], ["Ba", 0.7086, 0.9192, 0.769], ["Al", 0.4889, 0.8405, 0.5852], ["Ba", 0.7491, 0.1525, 0.8338], ["Al", 0.5203, 0.8373, 0.9513], ["Ba", 0.952, 0.3341, 0.6443], ["O", 0.0202, 0.9968, 0.7888], ["O", 0.2337, 0.4238, 0.888], ["O", 0.4012, 0.1366, 0.6371], ["O", 0.3384, 0.6788, 0.5724], ["O", 0.0243, 0.5139, 0.5725], ["O", 0.9969, 0.5162, 0.9639], ["Ba", 0.8901, 0.4933, 0.7894], ["Ba", 0.565, 0.1664, 0.7709], ["O", 0.3481, 0.1748, 0.9651], ["O", 0.9965, 0.1114, 0.7076], ["O", 0.334, 0.1842, 0.8276], ["O", 0.5142, 0.5398, 0.6898], ["O", 0.2493, 0.4109, 0.7478], ["Ba", 0.0541, 0.918, 0.7174], ["Al", 0.8585, 0.4968, 0.5856], ["O", 0.5374, 0.9974, 0.9623], ["O", 0.8989, 0.0431, 0.6186], ["O", 0.9557, 0.6585, 0.9207], ["O", 0.4627, 0.6735, 0.7752], ["Al", 0.2216, 0.4732, 0.856], ["O", 0.1882, 0.5115, 0.6173], ["Ba", 0.5957, 0.1643, 0.606], ["O", 0.4891, 0.4947, 0.5721], ["Al", 0.4061, 0.0771, 0.8356], ["O", 0.4972, 0.0292, 0.8129], ["O", 0.8621, 0.7116, 0.8029], ["O", 0.1649, 0.5831, 0.7773], ["Al", 0.1826, 0.523, 0.5848], ["O", 0.7126, 0.3563, 0.5707], ["Al", 0.3045, 0.5815, 0.7577], ["Ba", 0.2589, 0.2983, 0.7022], ["Ba", 0.7889, 0.4597, 0.8852], ["O", 0.0144, 0.5158, 0.6797], ["Ba", 0.9812, 0.1662, 0.8826], ["Al", 0.3154, 0.0296, 0.6638], ["O", 0.6424, 0.4219, 0.7737], ["O", 0.365, 0.6924, 0.9637], ["O", 0.6536, 0.3212, 0.9655], ["O", 0.3746, 0.1418, 0.6912], ["Al", 0.1855, 0.7686, 0.8652], ["Ba", 0.1066, 0.0376, 0.9468], ["Al", 0.9851, 0.6635, 0.9536], ["Ba", 0.4159, 0.3412, 0.8728], ["Al", 0.8552, 0.0309, 0.587], ["O", 0.043, 0.2183, 0.9693], ["Ba", 0.1821, 0.254, 0.8017], ["Ba", 0.6716, 0.6535, 0.9312], ["O", 0.5123, 0.2972, 0.9186], ["Ba", 0.9672, 0.6908, 0.653], ["O", 0.5293, 0.1655, 0.8611], ["O", 0.4679, 0.5713, 0.6379], ["O", 0.077, 0.7806, 0.7624], ["O", 0.9698, 0.9882, 0.5714]]}, "definitions": "The barrier for holes is the channel's valence edge less the insulator's, and that for electrons is the insulator's conduction edge less the channel's. By our own rule, the glass's valence edge passes over one filled level for every 20 anions, which in oxides usually puts it 0.2 to 0.7 eV under the highest, and with nitrogen can put it further. Its conduction edge passes over up to as many empty levels that are spread over fewer than ten atoms.", "notes_on_the_results": {"known_limit": "Against 12 measured cases on GaN and SiC, ten of this method's conduction edges were within about 0.8 eV, as often high as low. MgO's was about 3 eV too low, and that of an oxide of Al and Ti 1.5 eV too high. So a change in the barrier for electrons between insulators was no better than predicting none. "}, "run_times": ["r²SCAN and HSE06 on the channel's crystal (4 atoms): 11 s on 16 vCPUs (Intel Xeon).", "melt, quench and vibrations of the glass with PET-MAD, 6 runs (99 atoms): 1,309 to 2,111 s each on 4 vCPUs (AMD EPYC).", "r²SCAN relaxation of the glass in the DFT code, 6 runs (99 atoms): 98 to 584 s each on 16 vCPUs (AMD EPYC).", "levels of the glass in the DFT code, once with HSE06 and twice with dielectric-dependent PBE0, 6 runs (99 atoms): 202 to 371 s each on 16 vCPUs (AMD EPYC).", "melt and quench of the insulator on the channel with PET-MAD, 10 runs (287 atoms): 1,217 to 4,203 s each on 16 vCPUs (AMD EPYC).", "r²SCAN relaxation of the stack in the DFT code, 10 runs (377 atoms): 624 to 1,492 s each on 16 vCPUs (AMD EPYC, Intel Xeon)."]}